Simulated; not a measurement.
{"formula": "Mn3P2", "space_group": "Pnma", "property": "plasma frequency and Fermi velocity", "method": {"name": "r²SCAN", "program": "The DFT code and BoltzTraP2 26.3.1", "known_error": "In our tests on 28 metals, its plasma frequencies missed the measured ones by 13% in the median and were mostly too high, most of all in the magnets Fe and FeSn, at 1.7 and 2.6 times the measured."}, "notes": ["BoltzTraP2 interpolated the bands from 854 irreducible k-points. The sums over the Fermi surface are at 300 K, without spin–orbit coupling. The plasma frequency is Drude's, unscreened. All electrons are taken to have one mean free path λ, which isn't calculated. Correlations that make electrons heavier are left out.", "These are the figures of the magnetic order that is given, and can change much with that order.", "The remaining notes are on the crystal's structure and ground state.", "r²SCAN can give a metal moments that are too large, or that the real one lacks, and can choose the wrong order.", "r²SCAN's large moments on Mn made several metals' volumes over 5% too large in our tests."], "caution": "The crystal's structure or ground state is in some doubt; see the notes after the results.", "structure": {"cell": {"a": 8.96, "b": 3.398, "c": 9.34}, "sites": [["Mn", "4c", 0.0544, 0.25, 0.1297], ["Mn", "4c", 0.2172, 0.25, 0.7923], ["Mn", "4c", 0.3708, 0.25, 0.0533], ["P", "4c", 0.3134, 0.25, 0.4841], ["P", "4c", 0.4852, 0.25, 0.8216]], "relaxed_in": "r²SCAN", "starting_structure": "a calculated one from the Alexandria database"}, "values": {"plasma_frequency_eV": 1.57, "rms_fermi_velocity_1e5_m_per_s": 1.91, "resistivity_times_mean_free_path_1e-16_ohm_m2": 41.3, "lowest_plasma_frequency_eV": 1.23, "highest_plasma_frequency_eV": 1.81, "resistivity_times_mean_free_path_along_best_axis_1e-16_ohm_m2": 35.0, "resistivity_times_mean_free_path_along_worst_axis_1e-16_ohm_m2": 56.4}, "ground_state": {"method": "r²SCAN", "program": "dft", "energy_above_hull_meV_per_atom": 5, "magnetic_order": "antiferromagnetic"}, "notes_on_the_results": {"notes": ["The plasma frequency is 1.81 eV along b, 1.63 along c and 1.23 along a, with a root mean square of 1.57. On their own k-mesh, these sums have 0.37 states per eV and atom at the Fermi level.", "The resistivity times λ is 35.0 × 10⁻¹⁶ Ω m² along b, 37.9 along c and 56.4 along a, with a harmonic mean of 41.3.", "The remaining notes are on the crystal's structure and ground state.", "Another structure of this formula, one built by analogy with a form of Mn₃As₂, in space group C2/m, lies 5 meV per atom below the crystal."]}, "run_times": {"this_property": ["r²SCAN single point with band energies, 8 runs (20 atoms, 320 k-points, spin-polarised): from 30 s (bands at 60 k-points) to 5.0 min (bands at 320 k-points) on 16 vCPUs, summing to 23 min.", "BoltzTraP2, band interpolation and Boltzmann transport, 4 runs (20 atoms, 16 bands): from 2 s (60 irreducible k-points) to 9 s (854 irreducible k-points) on 4 vCPUs (AMD EPYC), summing to 18 s.", "Together these used 6.1 vCPU-hours."]}}